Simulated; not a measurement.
{"material": "amorphous Ge₂₂Te₄₃S₃₅", "family": "infrared chalcogenide glasses", "design": {"base": "Te", "second": "Ge", "second_percent": 22, "third": "S", "third_percent": 35, "fourth": null, "fourth_percent": 0}, "nominal_atomic_percent": {"Ge": 22.0, "S": 35.0, "Te": 43.0}, "method": "A learned potential (a NEP) cooled 6 melts of about 100 atoms (starting temperature 1200 K) at 0.7 K/ps, under 0.3 GPa, and another, PET-MAD, annealed them. r²SCAN+rVV10 then relaxed each glass's atoms and volume at 0 K. The melts were cooled under a load, which was chosen to bring six trial glasses near their measured densities. So fast a quench leaves more disorder than a real glass has, and the composition may really crystallise or unmix. The cells were relaxed in r²SCAN+rVV10 at one k-point, without spin, first by VASP and then more tightly by our DFT code, which moved a cell's atoms by up to 0.08 Å. The density, the neighbours, the spectrum and HSE06's levels are our DFT code's, of the cells as it left them. The moduli, the formation energy and any dielectric constant are VASP's, of the cells as VASP had left them. A cell counts as relaxed if no force is over 0.15 eV/Å. A learned potential proposes how the ions follow a strain or a field, and directions in which it slides are pinned. That can leave one cell's modulus a fifth too high. The moduli are Voigt's averages, an upper bound. Neighbours are counted within 0.4 Å of the sum of their covalent radii but not across four-membered rings, and their means are over the atoms. The mean bond length averages each kind of bond's median. The formation energy is from the elements' crystals and molecules, whose runs had their own cutoff and k-meshes, with no correction. The electrons' responses are plain r²SCAN's. The spectrum is our DFT code's, of independent electrons on a 2×2×2 mesh, with the empty bands raised by HSE06's shift. Tauc's line is fitted where α is 100,000 to 400,000 per cm. The index is at 1550 nm, from that spectrum alone. The index leaves out the defects' absorption, below the Tauc gap or under 0.25 eV in r²SCAN. From that cut up to the foot of the range of Tauc's fit, or to 0.2 eV above the cut if that is higher, ε₂ is capped by a curve of Tauc's form, (1 − cut/E)², which is scaled to meet the spectrum there, so that ε₂ falls to zero with no step. That shape is a choice. The index's standard error holds the cut and the cap still. A nearly gapless cell's index can be a fifth from the others'. The gap between a cell's HSE06 levels is left out where its gap at Γ in r²SCAN+rVV10 is under 0.25 eV, as such a cell may have a lower state with spin. In plain r²SCAN the mean gap of the cells whose HSE06 gaps are given is 0.74 eV at Γ, but 0.56 eV on the spectrum's mesh, so a gap at Γ can overstate a cell's band gap.", "check_against_measurements": {"summary": "Against measurements on chalcogenide films and glasses, this method's mean error, and its root-mean-square error in a change, were: density 3% low and 4% (32 cases, and 1 with no value); Young's modulus 14% low and 20% (32 cases); index 7% high and 11% (18 cases); dielectric constant κ 4% high and 24% (8 cases, and 2 with no value); Tauc gap 22% low and 29% (27 cases). Over amorphous materials of all sorts, they were 1% high and 2% for 50 bond lengths, and 1% high and 13% for 53 coordination numbers. Between like materials the Tauc gap did no better than predicting no change. There were too few cases to judge dielectric constant κ. No formation energy or thermal conductivity was compared. The check didn't have the cap on the spectrum, or our DFT code's relaxation, spectra and levels, so the errors with those are untested.", "properties": {"density": {"bar": "met", "least_change_taken_as_resolved": "10%"}, "Young's modulus": {"bar": "missed, with an error in a change of 20%, against a bar of 13% and 44% for predicting no change", "least_change_taken_as_resolved": "22%"}, "refractive index": {"bar": "missed, with an error in a change of 11%, against a bar of 3.5% and 22% for predicting no change", "least_change_taken_as_resolved": "13%"}, "mean bond length": {"bar": "missed, with an error in a change of 2.7% among films, against a bar of 2% and 22% for predicting no change", "least_change_taken_as_resolved": "4%"}, "mean coordination number": {"bar": "missed, with an error in a change of 13% (15% among films), against a bar of 10% and 69% for predicting no change", "least_change_taken_as_resolved": "17%"}}, "failed": {"Tauc gap, between like materials": "an error in a change of 29%, against a bar of 9% and 24% for predicting no change"}}, "caution": "Some of these results are doubtful; see the notes after them.", "density_g_per_cm3": {"mean": 4.287, "standard_error": 0.025, "cells": 6}, "youngs_modulus_gpa": null, "refractive_index": {"mean": 3.069, "standard_error": 0.031, "cells": 6}, "static_dielectric_constant": {"mean": 13.429, "standard_error": 0.223, "cells": 2}, "tauc_gap_ev": {"mean": 0.895, "standard_error": 0.076, "cells": 6}, "mean_coordination": {"mean": 2.47, "standard_error": 0.009, "cells": 6}, "mean_bond_length_angstrom": {"mean": 2.448, "standard_error": 0.001, "cells": 6}, "formation_energy_ev_per_atom": {"mean": -0.103, "standard_error": 0.003, "cells": 6}, "reuss_lower_bound_on_youngs_modulus_gpa": null, "neighbours": {"Ge": {"Ge": {"number": 0.03, "median_distance_angstrom": 2.47}, "S": {"number": 3.076, "median_distance_angstrom": 2.239}, "Te": {"number": 0.856, "median_distance_angstrom": 2.606}}, "S": {"Ge": {"number": 1.933, "median_distance_angstrom": 2.239}, "Te": {"number": 0.067, "median_distance_angstrom": 2.438}}, "Te": {"Ge": {"number": 0.438, "median_distance_angstrom": 2.606}, "S": {"number": 0.054, "median_distance_angstrom": 2.438}, "Te": {"number": 1.597, "median_distance_angstrom": 2.774}}}, "spectrum": {"note": "Near and below the gap it includes the defect states that so fast a quench leaves. There one cell's transition can dominate, and so coarse a mesh can exaggerate it.", "photon_energy_ev": [0.4, 0.9, 1.4, 1.9, 2.4, 2.9, 3.4, 3.9], "epsilon_2": [0.0, 1.019, 2.168, 5.235, 6.98, 8.333, 8.363, 7.19]}, "each_cells_hse06_gap_between_levels_at_gamma_ev": [null, 1.185, 1.148, 1.145, 1.033, 0.974], "hse06_shift_of_the_spectrum_ev": 0.407, "each_cells_refractive_index": [3.132, 3.09, 2.99, 2.958, 3.085, 3.152], "notes_on_the_results": {"known_limit": "A later test found that the cells of amorphous Ge₂₂Te₄₃S₃₅ have partly unmixed. On average, Te is 67% of the atoms in a cell's richer half and 22% in the other, where a random mix would give about 51% and 35%. The means over the cells may therefore depend on their size, and needn't be a uniform film's.", "why_null": "Values of youngs_modulus_gpa and reuss_lower_bound_on_youngs_modulus_gpa that aren't known to be sound are left out.", "remarks": ["Cell 1 gave no response to a field. As VASP had left it, its gap in r²SCAN is under 0.25 eV, which is too narrow for a finite field.", "Cell 2 gave no response to a field. As VASP had left it, its Born charges missed their sum rule by over 0.1 e an atom, as a stalled run's can, and it is left out.", "HSE06's highest filled and lowest empty levels at Γ may be a defect's.", "HSE06's shift is how much further apart it puts the six levels on each side of the gap, on average, than r²SCAN does.", "Tauc's line is fitted to the cells' mean r²SCAN spectrum of independent electrons, raised by HSE06's shift, where α is 100,000 to 400,000 cm⁻¹.", "The cells that have a spectrum have a mean density of 4.287 g/cm³.", "The index depends on the place and the shape of its cut. With a linear ramp from 0.2 eV below the cut to 0.2 eV above it, in place of the cap, it would be 3.101."]}, "run_times": ["melt and quench on a learned NEP in LAMMPS, and an anneal on PET-MAD-S 1.6, 6 runs (100 atoms): 1,112 to 1,171 s each on 4 vCPUs (AMD EPYC).", "r²SCAN+rVV10 relaxation in our DFT code, 6 runs (100 atoms): 71 to 98 s each on 8 vCPUs (AMD EPYC).", "r²SCAN optical spectrum and HSE06 levels in our DFT code, 6 runs (100 atoms): 101 to 254 s each on 16 vCPUs (AMD EPYC, Intel Xeon)."]}